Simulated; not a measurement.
{"formula": "MnPtTeO6", "space_group": "P-31c", "property": "band gap and magnetic moments under pressure", "method": {"name": "r²SCAN+U (U = 1.7 eV on Mn), from cells of slightly less and more volume with the shape and atoms relaxed, at 0 K", "program": "dft", "known_error": "In our tests of r²SCAN on nine mostly stiff crystals without moments, the gap's dE/d ln V was on average 1.0 eV from the measured one and its dE/dP 7 meV per GPa, though a soft crystal's error per GPa can be many times that, and those tests say nothing of a magnet's slopes."}, "notes": ["The slopes leave out spin–orbit coupling, which can change them.", "The remaining notes are on the crystal's structure and ground state.", "In our tests on oxides of divalent Mn or Ni, the gap in r²SCAN with a U was mostly too narrow, by up to 1.8 eV.", "r²SCAN+U can choose the wrong magnetic order, or give one to a crystal that really has none."], "caution": "Some of these results are doubtful; see the notes after them.", "structure": {"cell": {"a": 5.168, "c": 9.218}, "sites": [["Mn", "2b", 0, 0, 0], ["Pt", "2c", "1/3", "2/3", 0.25], ["Te", "2d", "2/3", "1/3", 0.25], ["O", "12i", 0.0093, 0.3585, 0.6353]], "relaxed_in": "r²SCAN+U (U = 1.7 eV on Mn)", "starting_structure": "a calculated one from the Alexandria database"}, "values": {"gap_slope_with_pressure_meV_per_GPa": null, "gap_slope_with_log_volume_eV": null, "least_direct_gap_slope_with_log_volume_eV": null, "log_moment_slope_with_log_volume": 0.08, "hydrostatic_bulk_modulus_GPa": 121}, "ground_state": {"method": "r²SCAN+U", "program": "dft", "energy_above_hull_meV_per_atom": 0, "band_gap_eV": 2.43, "band_gap_with_spin_orbit_eV": 2.41, "magnetic_order": "antiferromagnetic"}, "notes_on_the_results": {"notes": ["With 2% less and more volume (steps of 0.02 in ln V), and the shape and atoms relaxed, in the same magnetic order, the pressure changes by +2.54 and −2.30 GPa, which is a bulk modulus of 121 GPa. Each 1% of volume changes a by 0.15% and c by 0.70%.", "The r²SCAN+U gap changes by −5 meV when squeezed and by −18 meV when stretched. Those make no single slope. The squeezed side alone gives a dE/d ln V of 0.26 eV and the stretched side −0.90, and neither counts as a result.", "The least direct gap changes by −38 meV when squeezed and by +30 meV when stretched. Those make no single slope. The squeezed side alone gives a dE/d ln V of 1.88 eV and the stretched side 1.48, and neither counts as a result.", "The integral of the spin density's size, which is 0.55 μB per atom, changes by −0.17% when squeezed and by +0.16% when stretched, so d ln m/d ln V is 0.08."]}, "run_times": {"this_property": ["r²SCAN+U relaxation in a fixed cell, 5 runs (18 atoms, 196 k-points, spin-polarised): from 18 s (2 steps) to 27 s (4 steps) on 16 vCPUs, summing to 1.9 min.", "r²SCAN+U single point with band energies, 3 runs (18 atoms, 196 k-points, spin-polarised): from 13 s (bands at 31 k-points) to 22 s (bands at 39 k-points) on 16 vCPUs (AMD EPYC), summing to 49 s.", "Together these used 43 vCPU-minutes."]}}